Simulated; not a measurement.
{"formula": "CsVSe3", "space_group": "C222_1", "property": "optical response and colour of a metal", "method": {"name": "r²SCAN+rVV10", "program": "dft", "known_error": "In our tests on 21 metals, its reflectance near 633 nm missed the measured one by 4 percentage points in the median, but by 19 to 28 in copper, TiN and AuAl₂, and in an earlier test by 38 in VN."}, "notes": ["The spectrum is that of independent particles, without local fields or spin–orbit coupling. The free electrons' damping isn't calculated, but taken as 0.1 eV. The transitions between bands are smeared by 0.1 eV, and their lifetimes, which would smooth peaks and dips, are left out.", "A reflectance is a flat surface's at normal incidence, and the colour is that of its mirror reflection in daylight. They and ε are means over polarisations. The film is free-standing and has that mean ε, and the sunlight is AM1.5G. The sphere is far smaller than the wavelength, and a value for a range is a mean over photon energy. The dip is the lowest clear local minimum from 390 to 750 nm, and its place is only rough.", "The lowest plasmon is taken as the first energy at which ε₁ rises through zero with an ε₂ under 2, or under 5 if that zero is sharp. The strongest peak of energy loss can lie far higher. Over 8 eV ε₁ often grazes zero, so the plasmon can be many eV wide, and another zero could have counted. Its energy hasn't been tested against measurement."], "structure": {"cell": {"a": 7.445, "b": 13.041, "c": 5.745}, "sites": [["Cs", "4b", 0, 0.1755, 0.25], ["V", "4a", 0.5541, 0, 0], ["Se", "4b", 0, 0.6498, 0.25], ["Se", "8c", 0.2371, 0.426, 0.2732]], "relaxed_in": "r²SCAN+rVV10", "starting_structure": "a calculated one from the Open Quantum Materials Database"}, "values": {"unscreened_plasma_energy_of_free_electrons_eV": 1.5, "least_unscreened_plasma_energy_over_polarisations_eV": 0.62, "polarisation_of_plasmon_and_onset": "along c", "lowest_plasmon_eV": 12.56, "interband_onset_eV": null, "reflectance_percent": {"450 nm": 25, "550 nm": 33, "633 nm": 37, "650 nm": 37}, "permittivity_at_633_nm": {"ε1": 3.6, "ε2": 8.6}, "dip_in_reflectance": {"wavelength_nm": 470, "reflectance_percent": 23}, "interband_ε2": {"0.5 eV": 4.4, "0.75 eV": 1.9, "1 eV": 3.3, "1.25 eV": 4.3, "1.5 eV": 11, "2 eV": 8.2, "3 eV": 6.2, "5 eV": 4.2}, "colour_CIELAB": {"L*": 64, "a*": 3, "b*": 11, "C*": 12}, "sunlight_absorbed_by_an_opaque_piece_percent": 68, "daylight_through_a_10_nm_film_percent": 54, "width_of_hyperbolic_range_eV": 0.3, "absorption_of_a_small_sphere_in_water_um2_per_um3": {"400 to 700 nm": 15, "700 to 1350 nm": 3.6}, "mean_interband_ε2_from_800_to_2500_nm": 4.4}, "ground_state": {"method": "r²SCAN+rVV10", "program": "dft", "energy_above_hull_meV_per_atom": 13, "magnetic_order": "none"}, "notes_on_the_results": {"notes": ["The free electrons' plasma energy is 1.50 eV (0.8 along a, 0.6 along b and 2.4 along c). The plasmon is given for light polarised along c, where the crystal conducts best. That polarisation's ε₁ first rises through zero at 0.77 eV, but with an ε₂ of 5.8 that is too damped to count as a plasmon. The lowest zero that is sharp, or has little loss, is the plasmon at 12.56 eV.", "Up to 8 eV, the mean ε₂ of the transitions between bands has local peaks of 13 at 1.6 eV and 8.0 at 3.4 eV. For light polarised along c, the ε₂ of the transitions between bands is already over 1 at 0.3 eV, the lowest energy that is looked at, so no onset is given. A clear window, in which it stays under 1 just above the plasmon, is looked for only where the plasmon lies under 5 eV.", "At 633 nm, by axis, ε is 7.9 + 5.2i along a, 6.9 + 6.0i along b and −4.0 + 15i along c. Depending on the polarisation, it reflects 28% along a, 28% along b and 55% along c, a contrast of 27 points.", "Between 0.5 and 5 eV, a small sphere of it in water absorbs with its most prominent peak at 2.38 eV, where its cross-section for each volume is 20 μm² per μm³ and ε is −0.75 + 5.9i for the polarisation that absorbs most. By 5 eV that cross-section has risen further, to 55. The sphere's plasmon needs ε₁ near −3.5 and a small ε₂.", "From 0.3 eV, the lowest energy that is looked at, to 0.60 eV the crystal is hyperbolic: ε₁ is negative for one polarisation and positive for another, and in both larger in size than ε₂. The loss matters least at 0.32 eV, where ε is 0.38 + 3.7i along a, 4.4 + 1.7i along b and −63 + 36i along c. Its upper end is set by the negative ε₁, and just beyond it ε is −10 + 10i along c."]}, "run_times": {"this_property": ["r²SCAN+rVV10 single point with independent-particle optics (10 atoms, 252 k-points, 126-point k-mesh for the optics, 158 bands, k·p interpolation between the k-points): 72 s on 16 vCPUs (Intel Xeon)."]}}